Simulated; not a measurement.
{"formula": "ZrTi5", "space_group": "Cmmm", "property": "electric field gradients and quadrupole couplings", "method": {"name": "r²SCAN", "program": "dft", "known_error": "In our tests on 74 crystals, none a known magnet or with a U, 83 quadrupole couplings lay typically 10% from the measured ones, but small ones can be far off, and in four salts with nearly degenerate d orbitals Fe's Mössbauer splittings were mostly 1.6 to 3 times too large."}, "notes": ["The gradients are for atoms at rest. Vzz is the tensor's principal value of largest size. A coupling is the size of eQVzz/h, for the isotope's tabulated quadrupole moment Q (Stone, IAEA, INDC(NDS)-0833, 2021). A site's number counts its element's sites in the structure's order.", "The gradients are those of the magnetic state, whose order, uneven filling of the orbitals or slight distortion can give a site a gradient or an asymmetry that the structure's symmetry forbids. Where it makes a site's atoms differ, the largest is given. An NQR line leaves out the hyperfine field of that order, which would split it."], "caution": "Some of these results are doubtful; see the notes after them.", "structure": {"cell": {"a": 4.165, "b": 12.718, "c": 4.164}, "sites": [["Zr", "2a", 0, 0, 0], ["Ti", "2c", 0.5, 0, 0.5], ["Ti", "4i", 0, 0.327, 0], ["Ti", "4j", 0, 0.1722, 0.5]], "relaxed_in": "r²SCAN", "starting_structure": "a calculated one from the Alexandria database"}, "values": {"sites": {"Zr": {"Vzz_1e21_V_per_m2": -0.75, "asymmetry": 0.8, "isotope": "91Zr", "quadrupole_coupling_size_MHz": 3.2, "highest_NQR_line_MHz": 0.876}, "Ti1": {"Vzz_1e21_V_per_m2": -1.68, "asymmetry": 0.1, "Vzz_axis": "along b", "isotope": "49Ti", "quadrupole_coupling_size_MHz": 10.0, "highest_NQR_line_MHz": 2.15}, "Ti2": {"Vzz_1e21_V_per_m2": -0.6, "asymmetry": 0.62, "Vzz_axis": "along c", "isotope": "49Ti", "quadrupole_coupling_size_MHz": 3.58, "highest_NQR_line_MHz": 0.736}, "Ti3": {"Vzz_1e21_V_per_m2": -0.69, "asymmetry": 0.32, "Vzz_axis": "along a", "isotope": "49Ti", "quadrupole_coupling_size_MHz": 4.1, "highest_NQR_line_MHz": 0.87}}}, "ground_state": {"method": "r²SCAN", "program": "dft", "energy_above_hull_meV_per_atom": 101, "magnetic_order": "antiferromagnetic"}, "notes_on_the_results": {"notes": ["At Zr, a coarser mesh of k-points may change the gradient by up to a quarter, or by 0.04 × 10²¹ V/m² where it is small.", "The remaining notes are on the crystal's structure and ground state.", "Another structure of this formula, one from OQMD in space group C2/c, lies 73 meV per atom below the crystal.", "Only some starts reach its moments, and DFT often gives such a metal moments that the real one lacks, so this one's may not be real."]}, "run_times": {"this_property": ["r²SCAN single point with electric field gradients, 2 runs (12 atoms, spin-polarised): 2.3 min (400 k-points) and 3.1 min (847 k-points) on 16 vCPUs (Intel Xeon)."]}}